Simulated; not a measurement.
{"formula": "AgAlTeSe", "space_group": "Cc", "property": "Seebeck coefficient against doping and temperature", "of": {"carriers": "holes"}, "method": {"name": "Boltzmann equation at a constant relaxation time, on r²SCAN's bands with spin–orbit coupling and without rVV10", "program": "The DFT code and BoltzTraP2 26.3.1", "known_error": "In our only tests with gaps over 1 eV in r²SCAN, on three oxides and TiCoSb, whose gaps reach 2.2 eV, it fell short of all 14 measured coefficients, typically by a third."}, "notes": ["BoltzTraP2 interpolated the bands from 303 k-points that symmetry leaves distinct, and misses further points near the edges by about 1 meV.", "Each mass is that of one parabolic band with as many holes and the same conductivity or Seebeck coefficient.", "The values without an axis are for grains of all orientations side by side. In so low a symmetry the axes are the conductivity's principal ones, which are found anew at each doping and temperature.", "While one sign of carrier conducts, the coefficient depends on how the relaxation time changes with energy, and not on its length. The second set of values has scattering in proportion to the density of states, which in doped crystals missed measurements by more, nearly always falling short, and sometimes had the wrong sign.", "Doping only moves the Fermi level in the static crystal's bands, which is crude at 10²¹ per cm³. Phonon drag and polarons are left out, and whether the crystal can be so doped or so heated isn't calculated.", "The remaining notes are on the crystal's structure and ground state.", "r²SCAN+rVV10 puts Cu's and Ag's filled d levels too high, so such a compound's gap is typically 0.6 to 1.1 eV too narrow, and can close."], "caution": "Some of these results are doubtful; see the notes after them.", "structure": {"cell": {"a": 8.705, "b": 8.71, "c": 7.09, "beta": 126.13}, "sites": [["Ag", "4a", 0, 0.1357, 0], ["Al", "4a", 0.023, 0.3859, 0.4986], ["Te", "4a", 0.1528, 0.1362, 0.7495], ["Se", "4a", 0.1247, 0.3927, 0.2487]], "relaxed_in": "r²SCAN+rVV10", "starting_structure": "a calculated one from the Open Quantum Materials Database"}, "values": {"net_doping_per_cm3": [1e+18, 1e+19, 1e+20, 1e+21], "seebeck_coefficient_microvolt_per_K": {"300 K": [435, 249, 124, 80], "600 K": [612, 417, 245, 121], "900 K": [705, 508, 317, 151]}, "seebeck_coefficient_with_scattering_by_density_of_states_microvolt_per_K": {"300 K": [344, 157, 24, -10], "600 K": [473, 278, 102, 2], "900 K": [565, 368, 178, 36]}, "seebeck_coefficient_by_axis_microvolt_per_K": {"best conducting": {"300 K": [421, 234, 105, 98], "600 K": [577, 382, 209, 138], "900 K": [675, 478, 290, 162]}, "second": {"300 K": [457, 270, 139, 62], "600 K": [629, 434, 257, 102], "900 K": [738, 540, 345, 134]}, "third": {"300 K": [455, 270, 155, 79], "600 K": [663, 468, 293, 121], "900 K": [714, 517, 325, 153]}}, "conductivity_over_relaxation_time_1e18_per_ohm_m_s": {"300 K": [0.048, 0.46, 3.5, 21], "600 K": [0.03, 0.29, 2.6, 18], "900 K": [0.02, 0.2, 1.9, 14]}, "conductivity_over_relaxation_time_by_axis_1e18_per_ohm_m_s": {"best conducting": {"300 K": [0.086, 0.8, 5.5, 24], "600 K": [0.044, 0.43, 3.5, 20], "900 K": [0.025, 0.25, 2.3, 17]}, "second": {"300 K": [0.032, 0.32, 2.8, 21], "600 K": [0.024, 0.24, 2.2, 17], "900 K": [0.018, 0.18, 1.7, 14]}, "third": {"300 K": [0.026, 0.25, 2.2, 19], "600 K": [0.022, 0.22, 2.1, 16], "900 K": [0.017, 0.17, 1.6, 13]}}, "undoped_seebeck_coefficient_microvolt_per_K": {"900 K": -716}, "undoped_seebeck_coefficient_with_scattering_by_density_of_states_microvolt_per_K": {"900 K": -904}, "undoped_seebeck_coefficient_by_axis_microvolt_per_K": {"best conducting": {"900 K": -683}, "second": {"900 K": -722}, "third": {"900 K": -748}}, "undoped_conductivity_over_relaxation_time_1e18_per_ohm_m_s": {"900 K": 0.0002}, "undoped_conductivity_over_relaxation_time_by_axis_1e18_per_ohm_m_s": {"best conducting": {"900 K": 0.00021}, "second": {"900 K": 0.0002}, "third": {"900 K": 0.0002}}, "undoped_carriers_of_each_sign_per_cm3": {"900 K": 1200000000000000.0}, "fermi_level_below_the_valence_band_top_eV": {"300 K": [-0.06, 0.0, 0.09, 0.23], "600 K": [-0.22, -0.09, 0.03, 0.2], "900 K": [-0.41, -0.24, -0.05, 0.15]}, "conductivity_mass_in_electron_masses": {"300 K": [0.59, 0.62, 0.81, 1.3], "600 K": [0.95, 0.96, 1.1, 1.6], "900 K": [1.4, 1.4, 1.5, 2.0]}, "seebeck_mass_in_electron_masses": {"300 K": [0.63, 0.67, 1.0, 2.8], "600 K": [1.2, 1.3, 1.5, 2.3], "900 K": [1.7, 1.7, 1.8, 2.0]}, "highest_power_factor_over_relaxation_time_1e10_W_per_m_K2_s": {"300 K": 14, "600 K": 27, "900 K": 33}, "doping_at_that_power_factor_per_cm3": {"300 K": 1e+21, "600 K": 8e+20, "900 K": 8e+20}, "seebeck_coefficient_at_that_power_factor_microvolt_per_K": {"300 K": 80, "600 K": 134, "900 K": 169}, "with_a_coefficient_of_at_least_100_microvolt_per_K": {"highest_power_factor_over_relaxation_time_1e10_W_per_m_K2_s": {"300 K": 8.7}, "doping_at_that_power_factor_per_cm3": {"300 K": 3e+20}, "seebeck_coefficient_at_that_power_factor_microvolt_per_K": {"300 K": 100}}, "gap_of_these_bands_eV": 1.63}, "ground_state": {"method": "r²SCAN+rVV10", "program": "dft", "energy_above_hull_meV_per_atom": 25, "magnetic_order": "none"}, "notes_on_the_results": {"notes": ["The bands have a gap of 1.63 eV, against a gap of 1.71 eV without spin–orbit coupling.", "Within 0.3 eV of their top, the valence bands have maxima at Γ (one valley), at the zone-boundary point k = (0, 1, 0) (one valley, 0.23 eV lower) and at Γ (one valley, 0.24 eV lower). Here k is in the reciprocal axes of the conventional cell. Valleys with a barrier of under 15 meV between them count as one.", "The undoped values hang on the gap, and the coefficient above all on the assumption that electrons and holes have the same relaxation time. At 900 K they hold only for a perfect crystal, since a real one's defects can outnumber so few carriers. At 900 K the coefficient can be tens of μV/K off, since the sums count no state over 18 kT from the Fermi level. At 300 and 600 K the gap is too wide for the sums to give them.", "The highest power factor is sought among the dopings of 10¹⁷ to 10²¹ per cm³ that give the coefficient the carriers' own sign, and leave the Fermi level within 0.5 eV of the gap. At 300 K it is still rising at one of those limits. At 300 K its coefficient is under 100 μV/K in size, so the carriers' own conduction of heat would leave a poor thermoelectric."]}, "run_times": {"this_property": ["r²SCAN single point, 2 runs (8 atoms): 9 s (48 k-points) and 17 s (180 k-points) on 4 vCPUs (AMD EPYC).", "r²SCAN single point with band energies, 2 runs (8 atoms, 48 k-points): 8 s (bands at 5 k-points) and 24 s (bands at 106 k-points) on 4 vCPUs (AMD EPYC).", "r²SCAN+SOC single point with band energies, 4 runs (8 atoms, 48 k-points): from 19 s (bands at 5 k-points) to 50 s (bands at 166 k-points) on 16 vCPUs (Intel Xeon), summing to 2.7 min.", "BoltzTraP2, band interpolation and Boltzmann transport (8 atoms, 12 bands, 303 irreducible k-points): 25 s on 4 vCPUs (AMD EPYC).", "BoltzTraP2, band interpolation and search for valleys (8 atoms, 12 bands, 303 irreducible k-points): 16 s on 4 vCPUs (AMD EPYC).", "Together these used 49 vCPU-minutes."]}}